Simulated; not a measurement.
{"formula": "HfRh", "space_group": "Pm-3m", "property": "relaxed structure and ground state", "method": {"name": "B3LYP", "program": "dft", "in_general": "The crystal is relaxed with density functional theory in a plane-wave PAW code, using B3LYP, a hybrid functional that was fitted to molecules, with a fifth of exact exchange, with spin. DFT starts from a learned potential's guess (PET-MAD or PET-OMat) where that lies near the starting structure, and from the starting structure too where the guess goes far. A few collinear magnetic orders are tried wherever a moment survives, and the relaxation keeps the starting symmetry unless such an order lowers it. All this is at 0 K, for perfectly ordered crystals, without zero-point energy, spin–orbit coupling, a Hubbard U or long-range dispersion forces. Here r²SCAN relaxes each crystal first and searches its magnetic orders. B3LYP then relaxes it again on a coarser k-mesh, and its energy is corrected to the usual mesh by the change that r²SCAN shows between the two. In HSE06, where we tested it, that leaves an error of about 2 meV per atom in an insulator, and up to 20 in a metal. Where both functionals give a crystal no moments and a gap of over 0.15 eV, and r²SCAN shows that the coarser mesh displaces its structure, that is corrected in the same way."}, "notes": ["B3LYP began from r²SCAN's result, and ran on a coarser k-mesh. Its energy is corrected to the usual mesh by the change that r²SCAN shows between the two, which in a metal leaves it uncertain by 5 to 20 meV per atom."], "structure": {"cell": {"a": 3.29}, "sites": [["Hf", "1a", 0, 0, 0], ["Rh", "1b", 0.5, 0.5, 0.5]], "relaxed_in": "B3LYP", "starting_structure": "a measured one from the Crystallography Open Database", "before_relaxation": {"space_group": "Pm-3m", "cell": {"a": 3.227}, "sites": [["Hf", "1a", 0, 0, 0], ["Rh", "1b", 0.5, 0.5, 0.5]]}}, "values": {"volume_Å3_per_atom": 17.8, "density_g_per_cm3": 13.12, "formation_energy_eV_per_atom": -1.002, "band_gap_eV": 0.0, "magnetic_order": "ferromagnetic", "net_spin_moment_μB_per_formula_unit": 0.37, "largest_atomic_spin_moment_μB": 0.29}, "measured": ["Measured at an unlisted temperature: a = 3.227 Å (Zeitschrift für Metallkunde 55, 704, 1964; COD 1522742). The relaxed volume is 6.0% larger."], "notes_on_the_results": {"notes": ["Relaxed HfRh: space group Pm-3m, 2 atoms in the primitive cell, 17.80 Å³ per atom, 13.12 g/cm³", "Neighbours: Hf has 8 Rh at 2.85 Å and 6 Hf at 3.29 Å. Rh has 8 Hf at 2.85 Å and 6 Rh at 3.29 Å.", "Formation energy: −1.002 eV per atom, from hcp Hf (space group P6_3/mmc) and fcc Rh (space group Fm-3m).", "Magnetism: ferromagnetic, with a net moment of 0.37 μB per formula unit (μ₀M = 0.121 T). The moments within atomic spheres, whose radii are about 0.4 of each atom's shortest bond and so grow with it, are Hf 0.04, Rh 0.29 μB. r²SCAN gives smaller moments or none. These came from a start with parallel high spins in B3LYP, which ended 3 meV per atom below its run from r²SCAN's state, before any atom moved. Opposed spins of that size weren't tried, so they may lie lower.", "r²SCAN had relaxed the crystal to 17.22 Å³ per atom.", "Band gap (B3LYP): none, so it is a metal."]}, "run_times": {"this_calculation": ["r²SCAN single point, 15 runs: from 1 s (2 atoms, 1,458 k-points, light settings) to 24 s (4 atoms, 1,024 k-points, spin-polarised, light settings) on 4 vCPUs, summing to 1.7 min.", "r²SCAN relaxation, 2 runs (2 atoms): 6 s (2,916 k-points, 5 steps) and 10 s (6,912 k-points, 4 steps) on 4 vCPUs (AMD EPYC).", "B3LYP single point, 3 runs (2 atoms, 1,372 k-points): from 30 s to 4.6 min (spin-polarised) on 16 vCPUs (AMD EPYC), summing to 7.5 min.", "B3LYP relaxation, 2 runs (2 atoms, 1,372 k-points, 5 steps): 1.8 min and 5.9 min (spin-polarised) on 16 vCPUs (AMD EPYC).", "Together these used 4.2 vCPU-hours."]}}